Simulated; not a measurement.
{"formula": "ZnTe", "space_group": "F-43m", "property": "the elastic constants, and the bulk, shear and Young's moduli, in a hybrid", "method": {"name": "small strains in a hybrid, starting from the crystal as relaxed in PBE0", "program": "dft", "run_in": "PBE0", "as_run": ["The DFT code strained the relaxed crystal in PBE0. Its stresses are corrected for a coarse k-mesh by runs of r²SCAN."], "in_general": "The crystal is strained slightly along each independent direction, in the hybrid that relaxed it and its own magnetic order. Each cell's atoms are relaxed on a coarse k-mesh, and r²SCAN's change of stress on a fine one corrects for that, except in a magnetic or correlated insulator, or where a strain nearly closes r²SCAN's gap. The moduli are Hill's means at 0 K. The DFT code relaxes the crystal and each strained cell's atoms, and gives the stresses. Our own scripts combine them and fit the constants."}, "notes": ["The DFT code strained the relaxed crystal in PBE0. Its stresses are corrected for a coarse k-mesh by runs of r²SCAN."], "values": {"bulk_modulus_in_GPa": 48, "shear_modulus_in_GPa": 25, "Young's_modulus_in_GPa": 63}, "structure": {"cell": {"a": 6.143}, "sites": [["Zn", "4a", 0, 0, 0], ["Te", "4c", 0.25, 0.25, 0.25]], "relaxed_in": "PBE0", "starting_structure": "a measured one from the Crystallography Open Database"}, "notes_on_the_results": {"notes": ["Elastic constants in GPa (atoms relaxed under strains of about 1%): C₁₁ = 69.6, C₁₂ = 37.2, C₄₄ = 32.5.", "A polycrystal, by Hill's mean: bulk modulus 48.0 GPa, shear modulus 24.6 GPa, Young's modulus 63.0 GPa, Poisson's ratio 0.28.", "Held at the hybrid's lattice and not its own, and with its atoms relaxed, r²SCAN gives a bulk modulus of 46.7 GPa and a shear modulus of 25.0 GPa."]}, "run_times": {"this_calculation": ["r²SCAN relaxation in a fixed cell for the elastic constants, 3 runs (2 atoms, 7×7×7 k-mesh): from 2 s (1 step) to 13 s (3 steps) on 4 vCPUs, summing to 23 s.", "PBE0 relaxation in a fixed cell for the elastic constants, 2 runs (2 atoms, 5×5×5 k-mesh, 2 steps): 10 to 11 s each on 16 vCPUs (AMD EPYC).", "r²SCAN single point for the elastic constants, 4 runs (2 atoms): from 1 s (5×5×5 k-mesh) to 2 s (7×7×7 k-mesh) on 4 vCPUs (AMD EPYC), summing to 6 s.", "Together these used 7.5 vCPU-minutes."]}}